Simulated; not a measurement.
{"formula": "Y2IrSn2", "space_group": "C2/m", "property": "electric field gradients and quadrupole couplings", "method": {"name": "r²SCAN", "program": "dft", "known_error": "These runs use's own PAW data, which differ from the ground state's."}, "notes": ["The gradients are for atoms at rest. Vzz is the tensor's principal value of largest size. A coupling is the size of eQVzz/h, for the isotope's tabulated quadrupole moment Q (Stone, IAEA, INDC(NDS)-0833, 2021). A site's number counts its element's sites in the structure's order.", "Spin–orbit coupling is left out, which can move the gradients at and beside Ir and Sn. In our tests it moved some heavy elements' by next to nothing, and Bi's in Bi₂Se₃ by over half."], "caution": "Some of these results are doubtful; see the notes after them.", "structure": {"cell": {"a": 10.922, "b": 4.481, "c": 10.962, "beta": 115.99}, "sites": [["Y", "4i", 0.0009, 0, 0.1704], ["Y", "4i", 0.1875, 0, 0.6291], ["Ir", "4i", 0.2765, 0, 0.1741], ["Sn", "4i", 0.3436, 0, 0.9523], ["Sn", "4i", 0.4712, 0, 0.6167]], "relaxed_in": "r²SCAN", "starting_structure": "a calculated one from the Open Quantum Materials Database"}, "values": {"sites": {"Y1": {"Vzz_1e21_V_per_m2": -7.12, "asymmetry": 0.36}, "Y2": {"Vzz_1e21_V_per_m2": 2.61, "asymmetry": 0.23}, "Ir": {"Vzz_1e21_V_per_m2": 13.7, "asymmetry": 0.7, "Vzz_axis": "towards a neighbouring Sn", "isotope": "191Ir", "quadrupole_coupling_size_MHz": 270, "highest_NQR_line_MHz": 146}, "Sn1": {"Vzz_1e21_V_per_m2": 18.9, "asymmetry": 0.29}, "Sn2": {"Vzz_1e21_V_per_m2": 15.7, "asymmetry": 0.15}}}, "ground_state": {"method": "r²SCAN", "program": "dft", "energy_above_hull_meV_per_atom": 0, "magnetic_order": "none"}, "notes_on_the_results": {"notes": ["By Löwdin's projections in the DFT code, Ir's d orbitals hold 8.17 electrons, and dxy + dx²−y² − (dxz + dyz)/2 − dz² is −0.02, with z along the axis of Vzz. These counts move charge from anions to cations, so they compare only between sites with like neighbours, and to about 0.03 electron. A positive imbalance makes Vzz more positive, but uneven p orbitals, which aren't counted, often outweigh it.", "The gradient at Ir is less sure than the known error says.", "At Y1, Y2, Sn1 and Sn2, a coarser mesh of k-points may change the gradient by up to a quarter, or by 0.04 × 10²¹ V/m² where it is small."]}, "run_times": {"this_property": ["r²SCAN single point with electric field gradients (10 atoms, 1,620 k-points): 94 s on 16 vCPUs (Intel Xeon).", "r²SCAN single point with electric field gradients on a coarser k-mesh as a check (10 atoms, 960 k-points): 2.1 min on 4 vCPUs (Intel Xeon).", "r²SCAN single point (10 atoms, 450 k-points): 24 s on 16 vCPUs (AMD EPYC).", "Together these used 40 vCPU-minutes."]}}